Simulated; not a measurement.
{"formula": "MgV2O6", "space_group": "C2/m", "property": "relaxed structure and ground state", "method": {"name": "r²SCAN+rVV10", "program": "dft", "in_general": "The crystal is relaxed with density functional theory in a plane-wave PAW code, using r²SCAN+rVV10, with spin. That is r²SCAN, a meta-GGA functional, with the nonlocal rVV10 term for dispersion forces. DFT starts from a learned potential's guess (PET-MAD or PET-OMat) where that lies near the starting structure, and from the starting structure too where the guess goes far. A few collinear magnetic orders are tried wherever a moment survives, and the relaxation keeps the starting symmetry unless such an order lowers it. All this is at 0 K, for perfectly ordered crystals, without zero-point energy, spin–orbit coupling or a Hubbard U."}, "values": {"volume_Å3_per_atom": 10.89, "density_g_per_cm3": 3.76, "formation_energy_eV_per_atom": -2.704, "cohesive_energy_eV_per_atom": 5.9, "band_gap_eV": 2.91, "least_direct_gap_eV": 2.92, "magnetic_order": "none"}, "structure": {"cell": {"a": 9.247, "b": 3.454, "c": 6.672, "beta": 113.09}, "sites": [["Mg", "2a", 0, 0, 0], ["V", "4i", 0.1887, 0, 0.6525], ["O", "4i", 0.0321, 0, 0.7172], ["O", "4i", 0.3101, 0, 0.4381], ["O", "4i", 0.3456, 0, 0.888]], "relaxed_in": "r²SCAN+rVV10", "starting_structure": "a measured one from the Crystallography Open Database", "before_relaxation": {"space_group": "C2/m", "cell": {"a": 9.279, "b": 3.502, "c": 6.731, "beta": 111.77}, "sites": [["Mg", "2a", 0, 0, 0], ["V", "4i", 0.1949, 0, 0.6564], ["O", "4i", 0.0393, 0, 0.7236], ["O", "4i", 0.307, 0, 0.4348], ["O", "4i", 0.3483, 0, 0.8867]]}}, "measured": ["Measured at an unlisted temperature: a = 9.279 Å, b = 3.502 Å, c = 6.731 Å and β = 111.77° (Ng and Calvo, Canadian Journal of Chemistry 50, 3619, 1972; COD 1522587). The relaxed volume is 3.5% smaller. In the measured cell, the relaxed fractional coordinates put every atom within 0.07 Å of its measured place."], "notes_on_the_results": {"notes": ["Relaxed MgV₂O₆: space group C2/m, 9 atoms in the primitive cell, 10.89 Å³ per atom, 3.76 g/cm³", "Neighbours: Mg has 6 O (2 at 2.02 and 4 at 2.18 Å) [MgO₆ octahedron, angles 75 to 105°]. V has 5 O (4 at 1.66 to 1.83 and 1 at 2.14 Å) [distorted VO₅ square pyramid; 1 more O at 2.51 Å]. O1 has 1 V at 1.66 Å and 1 Mg at 2.02 Å. O2 has 3 V (2 at 1.83 and 1 at 2.14 Å, the nearest two 141° apart). O3 has 1 V at 1.67 Å and 2 Mg at 2.18 Å. The shortest V–V distance is 3.20 Å, Mg–V 3.38 Å and Mg–Mg 3.45 Å.", "DFT ends in this structure both from the starting structure and from a learned potential's guess.", "Formation energy: −2.704 eV per atom, from hcp Mg (space group P6_3/mmc), bcc V (space group Im-3m) and O₂ molecules.", "Cohesive energy: 5.90 eV per atom, from free atoms. The elements' own are Mg 1.82, V 4.93, O 2.85. The calculated values leave out spin–orbit coupling, which lowers the cohesive energy of this crystal by 0.01 eV per atom, to 5.89. That estimate has only the changes in the elements' own cohesive energies.", "Magnetism: no moments survive from a start with parallel spins.", "Band gap (r²SCAN+rVV10): 2.91 eV, indirect, from a point near k = (0.48, 0.37, 0.35) to a point near k = (0.56, 0.38, −0.57). At their nearest, the two edges' k-points lie 0.12 Å⁻¹ apart. The least direct gap is 2.92 eV, at a point near k = (0.52, 0.38, −0.62). Here k is in the reciprocal axes of the conventional cell."]}, "run_times": {"this_calculation": ["r²SCAN+rVV10 single point, 3 runs (9 atoms): from 5 s (80 k-points, spin-polarised) to 7 s (450 k-points) on 4 vCPUs, summing to 18 s.", "r²SCAN+rVV10 relaxation, 3 runs (9 atoms): from 4 s (108 k-points, 2 steps) to 13 s (80 k-points, 15 steps) on 4 vCPUs, summing to 23 s.", "r²SCAN+rVV10 single point with band energies, 4 runs (9 atoms, 108 k-points): from 5 s (bands at 84 k-points) to 9 s (bands at 180 k-points) on 4 vCPUs, summing to 24 s.", "Together these used 4.3 vCPU-minutes."]}}